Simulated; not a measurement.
{"formula": "K3NaSn3Se8", "space_group": "P4/nbm", "property": "relaxed structure and ground state", "method": {"name": "r²SCAN+rVV10", "program": "dft", "spin_orbit_shift_from": {"band gap": "r²SCAN+rVV10+SOC", "formation energy": "r²SCAN+rVV10+SOC"}, "in_general": "The crystal is relaxed with density functional theory in a plane-wave PAW code, using r²SCAN+rVV10, with spin. That is r²SCAN, a meta-GGA functional, with the nonlocal rVV10 term for dispersion forces. DFT starts from a learned potential's guess (PET-MAD or PET-OMat) where that lies near the starting structure, and from the starting structure too where the guess goes far. A few collinear magnetic orders are tried wherever a moment survives, and the relaxation keeps the starting symmetry unless such an order lowers it. All this is at 0 K, for perfectly ordered crystals, without zero-point energy, spin–orbit coupling or a Hubbard U."}, "structure": {"origin_choice": 2, "cell": {"a": 8.1, "c": 13.712}, "sites": [["K", "2a", 0.25, 0.25, 0], ["K", "4g", 0.25, 0.25, 0.2743], ["Na", "2c", 0.75, 0.25, 0], ["Sn", "2d", 0.75, 0.25, 0.5], ["Sn", "4h", 0.75, 0.25, 0.2445], ["Se", "8m", 0.0671, 0.9329, 0.145], ["Se", "8m", 0.0837, 0.9163, 0.6232]], "relaxed_in": "r²SCAN+rVV10", "starting_structure": "a measured one from the Crystallography Open Database", "before_relaxation": {"space_group": "P4/nbm", "origin_choice": 2, "cell": {"a": 8.121, "c": 13.672}, "sites": [["K", "2a", 0.25, 0.25, 0], ["K", "4g", 0.25, 0.25, 0.2773], ["Na", "2c", 0.75, 0.25, 0], ["Sn", "2d", 0.75, 0.25, 0.5], ["Sn", "4h", 0.75, 0.25, 0.2458], ["Se", "8m", 0.0689, 0.9311, 0.1473], ["Se", "8m", 0.0858, 0.9142, 0.622]]}}, "values": {"volume_Å3_per_atom": 29.99, "density_g_per_cm3": 4.17, "formation_energy_eV_per_atom": -0.921, "cohesive_energy_eV_per_atom": 3.32, "band_gap_eV": 1.84, "least_direct_gap_eV": 1.84, "formation_energy_with_spin_orbit_eV_per_atom": -0.919, "band_gap_with_spin_orbit_eV": 1.76, "magnetic_order": "none"}, "measured": ["Measured at an unlisted temperature: a = 8.121 Å and c = 13.672 Å (Chen et al., Acta Crystallographica C, 2000; COD 2011406). The relaxed volume is 0.2% smaller. In the measured cell, the relaxed fractional coordinates put every atom within 0.05 Å of its measured place."], "notes_on_the_results": {"notes": ["Relaxed K₃NaSn₃Se₈: space group P4/nbm, 30 atoms in the primitive cell, 29.99 Å³ per atom, 4.17 g/cm³", "Neighbours: K1 has 8 Se at 3.57 Å. K2 has 8 Se (4 at 3.33 and 4 at 3.45 Å). Na has 4 Se at 2.89 Å [NaSe₄ tetrahedron, angles 93 to 118°]. Sn1 and Sn2 have 4 Se at 2.50 to 2.63 Å [SnSe₄ tetrahedron, angles 93 to 116°]. Se1 has 1 Sn at 2.50 Å, 1 Na at 2.89 Å and 4 K (2 at 3.45 and 2 at 3.57 Å). Se2 has 2 Sn at 2.55 and 2.63 Å (85° apart) and 2 K at 3.33 Å. The shortest Na–Sn distance is 3.35 Å, Sn–Sn 3.50 Å and K–K 3.76 Å.", "Formation energy: −0.921 eV per atom, from bcc K (space group Im-3m), bcc Na (space group Im-3m), grey Sn (space group Fd-3m) and trigonal Se (space group P3_121).", "Magnetism: no moments survive from a start with parallel spins.", "Band gap (r²SCAN+rVV10): 1.84 eV, direct, at Γ.", "Band gap in r²SCAN+rVV10, with spin–orbit coupling: 1.76 eV, against 1.84 eV without it. With it the gap is direct, or nearly so.", "In r²SCAN+rVV10 the coupling raises the formation energy by 0.002 eV per atom, to −0.919."]}, "run_times": {"this_calculation": ["The learned potential PET-MAD, first guess at the structure, which DFT may not use (30 atoms): 18 s on 4 vCPUs (AMD EPYC).", "r²SCAN+rVV10 single point, 2 runs (30 atoms): 12 s (75 k-points) and 61 s (18 k-points, spin-polarised) on 16 vCPUs (AMD EPYC).", "r²SCAN+rVV10 single point (30 atoms, 8 k-points): 14 s on 4 vCPUs (AMD EPYC).", "r²SCAN+rVV10 relaxation (30 atoms, 18 k-points, 6 steps): 23 s on 16 vCPUs (Intel Xeon).", "r²SCAN+rVV10 single point with band energies, 2 runs (30 atoms, 18 k-points): 17 s (bands at 23 k-points) and 25 s (bands at 46 k-points) on 16 vCPUs (AMD EPYC).", "r²SCAN+rVV10+SOC single point with band energies (30 atoms, 8 k-points, bands at 9 k-points): 34 s on 16 vCPUs (AMD EPYC).", "Together these used 48 vCPU-minutes."]}}